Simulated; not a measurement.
{"film": "amorphous InGaZnO₄ of low density (4.75 g/cm³)", "defect": "one Cl in place of an O", "method": "Plane-wave PAW DFT in our DFT code, at the one k-point (¼, ¼, ¼) and at the film's own fixed lattice. r²SCAN found the structures, with the middle of a smooth cutoff at 330 eV in the searches and then at 540 eV. HSE06, DD-PBE0 and HISS are single points at those structures, at 510 eV. DD-PBE0 has 1/ε∞ = 0.337 of exact exchange, by the film's calculated ε∞, and HISS is a double range-separated hybrid. An even number of electrons was relaxed without spin, and then tested for a lower magnetic state in r²SCAN, but not in the hybrids. \"HSE06, relaxed\" is no single point, but has each structure converged again in HSE06. At each charge DFT relaxed starting structures about the site. Where a first round of those gave a form of the wanted sort, with an even number of electrons, a learned potential proposed more. The lowest form of that sort was taken, which needn't be the lowest in the cell. Where hops were searched, it then settled, step by step, into any lower minimum that it reaches with its charge kept, either over less than 0.2 eV or, if that minimum is no hop away, by a way no higher than its lowest hop. The film wasn't annealed about it. At +1 it's the ion Cl⁻ at the chosen O's site, or within 2.5 Å of it. At −1, r²SCAN searched for a form that traps two further electrons on metals, of which one lies within 4.2 Å of that site or of the ion. Where there is none, or the level (+1/−1) lies over the conduction edge, it's a shallow donor as far as this search shows, and any such trap is at most metastable. Its starts had the ion at or beside its site, so that form and level are for an ion that has had no time to diffuse away. Parting into a neutral vacancy and a distant ion is often lower, and is estimated apart, where both were calculated. That adds the vacancy's formation energy to that of the added ion that is its cell's lowest in r²SCAN, with no interaction or barrier. Charge 0 wasn't searched, since all three traps of one electron that we tested gave it to the band in a larger cell. A hop moves the defect by over 1.5 Å, or changes which anions are bonded to each other. It keeps its charge all the way, and in r²SCAN has a barrier back of at least 0.15 eV. Ways on which the charge leaves for a band weren't aimed at, and don't count. A move of under 2.5 Å counts only if the ion both loses a metal and gains one. Changing places with an O was hardly searched. A hop may only cross the void that it's in, and leaving that can take several times as much, so the lowest doesn't show how mobile it is. Its hops were aimed at places between the film's atoms. Most leave its own site vacant, though an O may move in. Those by way of a second vacancy, which may be far lower, weren't searched. A hop's barrier is r²SCAN's highest saddle over the start, with no zero-point energy or correction for images. Where it has several, those within 0.1 eV of that one were tested too, and some lower ones, as where its prefactor is large. Its rate adds the waiting time over any of them that lengthens the wait by a quarter or more in some method. An untested one may still be the slowest. A rate is along that one way, and counts no time in any minimum but the start. A hop's end may fall further. A single hop may be undone, so these aren't the activation energies of diffusion. Rates are from harmonic transition-state theory with quantum modes and no thermal expansion, times Skodje and Truhlar's tunnelling factor for a parabolic barrier. A prefactor is one saddle's rate divided by exp(−barrier/kT), so it includes the zero-point energy, which the barrier leaves out. Every method's rate has r²SCAN's prefactor, in which any other mode within 15 cm⁻¹ of zero counts as 15. A hop is a site's lowest of its sort in r²SCAN, even where the defect would sooner ionise. A site has no value where none of that sort was converged, and may have none where its search suggests a lower one, so those that have one needn't be typical. Nor has it one in a method in which the hop is shallow, with a filled level at its start or a counted saddle over the conduction edge or within 0.3 eV of it. Of a site's hops that end with the same sort of bonds among anions, only the lowest counts, and none does where a lower way was left unjoined. Two sites that lead to one form and hop count once. Each quantity is over the sites that have it in all the methods shown, if there are at least four, and a method that lacks over a fifth of its sites isn't shown. Any groups are by the metals about the defect's anion at the start.", "film's_making": "The film is modelled by 8 cubic, periodic and stoichiometric cells of 168 atoms, with no surface and no hydrogen of their own. A learned potential cooled each from a melt, at 10 K/ps from 1,900 to 700 K, in a swollen box that it then released, which left it less dense, with wider voids. r²SCAN relaxed the cells to zero pressure, though a cube keeps a shear stress of about 1 GPa, and aged them: it put a vacancy (neutral, and +2) or a proton at each O, or a hydride beside each metal atom, relaxed, undid that and relaxed again, and kept any form that was over 0.04 eV lower with no O–O or metal–metal bond. A wider search can still find lower ones. A sputtered or ALD film isn't made so, and its structure may differ.", "known_errors": {"hops": "At 14 sites of seven such defects in two compositions, r²SCAN's search was repeated with about twice the starts and paths. Two, of F and Cl in an O's place, found lower starts and hadn't ended. Of the others' 14 lowest barriers, eight stayed within 0.05 eV, and six fell, by 3 to 23%, so a lower hop is often missed. Converged again in cells four times as large, in r²SCAN at the lower cutoff, 13 barriers moved by 0.06 eV (root mean square; 4% of their mean), and one of them by about 20%. Another, which moves 26 atoms, didn't converge there. At the same structures, 94 r²SCAN barriers, none of them O₂'s, differed in VASP by 0.05 eV (root mean square; 4% of their mean), and the oxide ion's by 9%. Against the RPA at the same structures, 131 barriers of F, Cl, N₂ and the oxide ion differed by 8% in r²SCAN, 4% in HSE06, 5% in DD-PBE0 and 14% in HISS (root mean squares, over their mean of 1.3 eV). These defects' prefactors weren't tested, and nor was the harmonic approximation."}, "lab_check": {"hops": "We know of no measured barrier or rate that is surely this defect's, so these values are unchecked."}, "density_g/cm³": 4.75, "sites": "8 in 8 cells, each an O that was chosen at random, apart from its cell's others", "of_which_are_in_a_lower_form_of_their_cell,_to_which_the_defect_led,_and_needn't_be_typical": 1, "sites_at_which_a_hop_was_found,_by_charge": {"+1": 8}, "the barrier of the lowest hop found at charge +1 (Cl moves to another place), in eV": {"sites": 7, "mean": {"r²SCAN": 0.65, "HSE06": 0.65, "DD-PBE0": 0.73, "HISS": 0.77, "HSE06, relaxed": 0.65}, "standard_deviation": {"r²SCAN": 0.49, "HSE06": 0.56, "DD-PBE0": 0.61, "HISS": 0.67, "HSE06, relaxed": 0.55}, "least": {"r²SCAN": 0.21, "HSE06": -0.02, "DD-PBE0": -0.09, "HSE06, relaxed": 0.02}, "most": {"r²SCAN": 1.5, "HSE06": 1.45, "DD-PBE0": 1.59, "HISS": 1.76, "HSE06, relaxed": 1.44}}, "log10 of the rate per second of the lowest hop found at charge +1 (Cl moves to another place), at 100 °C": {"sites": 7, "mean": {"r²SCAN": 4.7, "HSE06": 4.5, "DD-PBE0": 3.5, "HISS": 2.9, "HSE06, relaxed": 4.5}, "standard_deviation": {"r²SCAN": 6.2, "HSE06": 6.9, "DD-PBE0": 7.4, "HISS": 8.1, "HSE06, relaxed": 6.8}, "note": "At 1 of the 8 sites the hop is too fast for the theory in some method, and the mean takes its formula's rate all the same, up to kT/h."}, "log10 of the rate per second of the lowest hop found at charge +1 (Cl moves to another place), at 250 °C": {"sites": 7, "mean": {"r²SCAN": 7.1, "HSE06": 7.0, "DD-PBE0": 6.3, "HISS": 5.8, "HSE06, relaxed": 7.0}, "standard_deviation": {"r²SCAN": 4.4, "HSE06": 4.8, "DD-PBE0": 5.1, "HISS": 5.6, "HSE06, relaxed": 4.7}, "note": "At 1 of the 8 sites the hop is too fast for the theory in some method, and the mean takes its formula's rate all the same, up to kT/h."}, "log10 of the rate per second of the lowest hop found at charge +1 (Cl moves to another place), at 400 °C": {"sites": 7, "mean": {"r²SCAN": 8.5, "HSE06": 8.4, "DD-PBE0": 7.8, "HISS": 7.5, "HSE06, relaxed": 8.3}, "standard_deviation": {"r²SCAN": 3.3, "HSE06": 3.6, "DD-PBE0": 3.9, "HISS": 4.2, "HSE06, relaxed": 3.5}, "note": "At 1 of the 8 sites the hop is too fast for the theory in some method, and the mean takes its formula's rate all the same, up to kT/h."}}